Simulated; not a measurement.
{"subject": "A step of wet etching: the Ge–Cl bond of Ge(OH)₃–Cl, attacked in water by OH⁻, with 3 further water molecules", "context": "The molecule can be a dissolved product of etching. The etchant is met in TMAH, KOH and ammonia baths. Clusters and etchants are crossed systematically, so this needn't be a workable etch, and one step's rate isn't a film's etch rate.", "cluster_smiles": "[OH][Ge:1]([OH])([OH])[Cl:2]", "etchant_smiles": "[OH-:3]", "numbered_atoms": "1 is the centre, 2 leaves it, and 3 or an atom like it attacks. Protons on N, O, S and halogens are free to move, so the names are of the starting forms.", "total_charge": -1, "method": {"search": "A learned potential (OrbMol-v2), with a correction for the solvent that we fitted to DFT, searched at random for the complexes, intermediates and saddles, with protons passing directly or by way of the other molecules. It kept only paths on which the named etchant breaks the named bond, though a water may bind the centre too, and which leave the cluster's other bonds whole. So an attack by another of the molecules, on another bond or on a capping group may be faster. Most of that search ran on a quicker network that we taught to copy the potential, which then refined the lowest. All structures are closed shells, so no path by way of radicals, or of the solid's own electrons and holes, was searched.", "structures_and_vibrations": "B3LYP-D4 in PySCF, in a C-PCM continuum of water with SMD's radii (but at least 2 Å for metals), then converged the lowest candidates, followed each saddle downhill to both its ends by relaxations in short steps, and gave the vibrations, by differences of its forces. Its basis is def2-SVP on H to F, and def2-TZVP on heavier atoms without the main groups' f functions, with diffuse functions on N, chalcogens and halogens. Every structure, vibration and energy here is from DFT or beyond. ", "energies": "Final energies are single points by PySCF, in the def2-TZVPD basis with density fitting, in SMD's continuum of water at 25 °C, with SMD18's radii for Br and I and at least 2 Å for each metal. Elements past Kr have def2's scalar-relativistic core potentials, and there is no other relativity, no spin–orbit coupling and no counterpoise correction. The second continuum is C-PCM, with 1.2 times the van der Waals radii (1.32 Å for H, and at least 2.4 Å for metals) and no surface tensions. The values in a vacuum are on the same structures. There most ions with two or more negative charges don't bind their last electrons, which only the basis holds in. CCSD(T) is a composite estimate of its basis limit in a vacuum, with ωB97M-V's solvation energy added: Hartree–Fock in quadruple zeta, MP2's correlation extrapolated from triple and quadruple zeta (both by PySCF), and Psi4's DLPNO-CCSD(T) less its local MP2 in triple zeta, with its normal cut-offs, but for a tight one on pairs and looser ones on triples. The bases are jun-cc-pV(n+d)Z for H, B to F and Al to Cl, cc-pwCVnZ for the d block, and aug-cc-pwCVnZ less its highest diffuse shell for the heavier p block, with core potentials from Cu on. The d block's outer cores and the heavier p block's d shells are correlated, and other cores are frozen. On 14 small reactions of ours, the local approximation was 0.014 eV (0.6% of their mean size) from canonical CCSD(T) on average, and at most 0.04 eV (3%), and bound every complex a little too weakly.", "charges_and_bond_orders": "Charges, Wiberg's bond orders (both in intrinsic atomic orbitals) and frontier levels are ωB97M-V's in SMD. Atoms are numbered by their lines in that point's own structure, and angles are in degrees.", "free_energies": "A free energy adds to each method's energy the zero-point and thermal terms of a rigid rotor and harmonic oscillator, with Grimme's free-rotor entropy for soft modes, at 1 mol/L. Each state is the lowest arrangement that was found for it, with no symmetry number or entropy of conformers, so values are for one bond. Changes of conformer and of hydrogen bonds, the moves of protons away from an intermediate's centre or within the reactants' and products' complexes, and a metal's uptake of water are all taken to be fast.", "barriers_and_rates": "The barrier is the largest rise in free energy along the path, from the separate reactants, their complex, or any intermediate that is reached before that rise's top. B3LYP-D4, with estimated thermal terms, judges which minima off the path are so reached. But where such a minimum seemed deep enough to raise the barrier, and its way in lay within about 30 kJ/mol of that top, ωB97M-V at 25 °C settles it for all methods. Every method's barrier is along the path that is lowest by ωB97M-V, which needn't be its own lowest. Rates are Eyring's, with no tunnelling or recrossing. The continuum is that of pure water at 25 °C at every temperature, which is a rough stand-in for a hot or concentrated bath, and its own entropy is counted in the energy. Bringing molecules together costs a gas's entropy here, so a barrier from the separate reactants probably grows too fast with temperature, by roughly 15 kJ/mol in 100 K, and these rates give no reliable activation energy."}, "known_errors": "These calculations missed their check against measurements, in every method. On 31 measured rates of molecules in water, ωB97M-V's barriers are 13 kJ/mol (17%) off on average, which is over a hundredfold in rate. It orders 49 of 53 clearly different pairs of molecules' rates rightly, but its differences are about as far off as the measured ones are large. Against 19 etch rates of Si, Ge and their compounds, each taken as one site's barrier, it's 27 kJ/mol (30%) off, and orders only 16 of 21 clear pairs rightly, so it doesn't predict selectivities. Its 22 activation energies are 30 kJ/mol (51%) too low on average. No molecule tested an oxidation, fluoride's attack on Si, or any bond of Si or Ge but Si–O, and nothing tested HfO₂, ZrO₂, a low-k film or any III–V compound but AlN. Water's own path also runs in such a bath, so a barrier above water's doesn't mean that this etchant slows the step. In our own tests, three new searches in place of the one, with an earlier and less thorough way of following them up, moved 102 barriers by 4 kJ/mol (6%) on average, 13 of them by over 10, and by at most 26. Converging and vibrating the structures again in a triple-zeta basis on every atom moved 21 smaller cases' barriers by 1.2 kJ/mol (1.4%) on average, and by at most 4. The forces leave out the grid's response. Adding it, on a finer grid, moved 34 structures' free energies by 0.3 kJ/mol on average (0.4% of a typical barrier), and by at most 3.", "separate_reactants": {"about": "The zero of every level is the cluster alone at 1 mol/L, and the etchant together with its waters at 1 mol/L, each in the continuum.", "cluster": {"centre": "Ge2", "centre's_charge": 1.64, "centre's_neighbours": [{"atoms": "Ge2–Cl5", "group": "Cl, which leaves", "length_ang": 2.171, "bond_order": 0.84, "charge": -0.35, "hydrogen_bonds_accepted": 0}, {"atoms": "Ge2–O1", "group": "OH", "length_ang": 1.762, "bond_order": 0.8, "charge": -0.85, "hydrogen_bonds_accepted": 0, "angle_from_the_leaving_atom": 112}, {"atoms": "Ge2–O3", "group": "OH", "length_ang": 1.767, "bond_order": 0.79, "charge": -0.86, "hydrogen_bonds_accepted": 0, "angle_from_the_leaving_atom": 110}, {"atoms": "Ge2–O4", "group": "OH", "length_ang": 1.772, "bond_order": 0.78, "charge": -0.86, "hydrogen_bonds_accepted": 0, "angle_from_the_leaving_atom": 109}], "highest_filled_eV": -11.541, "lowest_empty_eV": 0.35}, "etchant_with_its_waters": {"molecules": "OH⁻ + 3 H₂O", "highest_filled_eV": -9.85}}, "mechanism": "associative: the centre takes a new group, and the bond breaks afterwards", "lowest_path_found": [{"point": "the reactants' complex", "molecules": "GeH₂O₃Cl⁻ + 4 H₂O", "free_energy_at_25_C_kJ_per_mol": {"ωB97M-V": -23.2, "PBE0-D3(BJ)": -26.6, "r²SCAN-D4": -30.6, "LC-ωPBE-D3(BJ)": -17.5, "CCSD(T)": -28.0, "ωB97M-V in C-PCM": -34.8}, "energy_without_thermal_terms_by_ωB97M-V_kJ_per_mol": -94.3, "centre": "Ge2", "centre's_charge": 1.56, "centre's_neighbours": [{"atoms": "Ge2–Cl5", "group": "Cl, which leaves", "length_ang": 2.229, "bond_order": 0.73, "charge": -0.44, "hydrogen_bonds_accepted": 0}, {"atoms": "Ge2–O1", "group": "O", "length_ang": 1.717, "bond_order": 1.01, "charge": -1.01, "hydrogen_bonds_accepted": 2, "angle_from_the_leaving_atom": 109}, {"atoms": "Ge2–O3", "group": "OH", "length_ang": 1.781, "bond_order": 0.77, "charge": -0.9, "hydrogen_bonds_accepted": 0, "angle_from_the_leaving_atom": 106}, {"atoms": "Ge2–O4", "group": "OH", "length_ang": 1.781, "bond_order": 0.77, "charge": -0.9, "hydrogen_bonds_accepted": 0, "angle_from_the_leaving_atom": 106}], "imaginary_modes_counted_as_real_per_cm": ["5i"]}, {"point": "saddle 1", "what": "Between the two ends of its descents, Ge2–O8 forms.", "unstable_mode_per_cm": "55i", "that_mode_mostly_changes": ["Ge2–O8"], "free_energy_at_25_C_kJ_per_mol": {"ωB97M-V": 3.3, "PBE0-D3(BJ)": 9.0, "r²SCAN-D4": -0.4, "LC-ωPBE-D3(BJ)": 15.0, "CCSD(T)": 5.8, "ωB97M-V in C-PCM": -7.0}, "energy_without_thermal_terms_by_ωB97M-V_kJ_per_mol": -70.2, "note": "By ωB97M-V, with the thermal terms, it lies under a neighbouring minimum, and so is no barrier from that side.", "centre": "Ge2", "centre's_charge": 1.55, "centre's_neighbours": [{"atoms": "Ge2–Cl5", "group": "Cl, which leaves", "length_ang": 2.278, "bond_order": 0.69, "charge": -0.47, "hydrogen_bonds_accepted": 0}, {"atoms": "Ge2–O1", "group": "OH", "length_ang": 1.801, "bond_order": 0.72, "charge": -0.88, "hydrogen_bonds_accepted": 0, "angle_from_the_leaving_atom": 98}, {"atoms": "Ge2–O3", "group": "OH", "length_ang": 1.802, "bond_order": 0.72, "charge": -0.88, "hydrogen_bonds_accepted": 0, "angle_from_the_leaving_atom": 99}, {"atoms": "Ge2–O4", "group": "O", "length_ang": 1.714, "bond_order": 1.02, "charge": -1.01, "hydrogen_bonds_accepted": 2, "angle_from_the_leaving_atom": 105}, {"atoms": "Ge2–O8", "group": "OH₂", "length_ang": 2.558, "bond_order": 0.14, "charge": -0.78, "hydrogen_bonds_accepted": 0, "angle_from_the_leaving_atom": 170}]}, {"point": "intermediate 1", "what": "an adduct", "molecules": "GeH₄O₄Cl⁻ + 3 H₂O", "free_energy_at_25_C_kJ_per_mol": {"ωB97M-V": 3.6, "PBE0-D3(BJ)": 8.4, "r²SCAN-D4": -3.4, "LC-ωPBE-D3(BJ)": 15.4, "CCSD(T)": 10.3, "ωB97M-V in C-PCM": -8.5}, "energy_without_thermal_terms_by_ωB97M-V_kJ_per_mol": -76.2, "centre": "Ge2", "centre's_charge": 1.56, "centre's_neighbours": [{"atoms": "Ge2–Cl5", "group": "Cl, which leaves", "length_ang": 2.386, "bond_order": 0.56, "charge": -0.55, "hydrogen_bonds_accepted": 0}, {"atoms": "Ge2–O1", "group": "OH", "length_ang": 1.808, "bond_order": 0.71, "charge": -0.89, "hydrogen_bonds_accepted": 0, "angle_from_the_leaving_atom": 92}, {"atoms": "Ge2–O3", "group": "OH", "length_ang": 1.809, "bond_order": 0.71, "charge": -0.89, "hydrogen_bonds_accepted": 0, "angle_from_the_leaving_atom": 92}, {"atoms": "Ge2–O4", "group": "O", "length_ang": 1.727, "bond_order": 0.98, "charge": -1.03, "hydrogen_bonds_accepted": 2, "angle_from_the_leaving_atom": 99}, {"atoms": "Ge2–O8", "group": "OH₂", "length_ang": 2.134, "bond_order": 0.31, "charge": -0.72, "hydrogen_bonds_accepted": 0, "angle_from_the_leaving_atom": 169}]}, {"point": "saddle 2", "what": "Between the two ends of its descents, H10 moves from O6 to O1.", "unstable_mode_per_cm": "804i", "that_mode_mostly_changes": ["O6–H10", "O1–H10"], "free_energy_at_25_C_kJ_per_mol": {"ωB97M-V": 10.6, "PBE0-D3(BJ)": 11.3, "r²SCAN-D4": -3.7, "LC-ωPBE-D3(BJ)": 19.6, "CCSD(T)": 21.4, "ωB97M-V in C-PCM": -3.6}, "energy_without_thermal_terms_by_ωB97M-V_kJ_per_mol": -62.1, "note": "By ωB97M-V, with the thermal terms, it lies under a neighbouring minimum, and so is no barrier from that side.", "centre": "Ge2", "centre's_charge": 1.58, "centre's_neighbours": [{"atoms": "Ge2–Cl5", "group": "Cl, which leaves", "length_ang": 2.396, "bond_order": 0.56, "charge": -0.56, "hydrogen_bonds_accepted": 0}, {"atoms": "Ge2–O1", "group": "OH", "length_ang": 1.743, "bond_order": 0.91, "charge": -0.98, "hydrogen_bonds_accepted": 0, "angle_from_the_leaving_atom": 95}, {"atoms": "Ge2–O3", "group": "OH", "length_ang": 1.807, "bond_order": 0.71, "charge": -0.89, "hydrogen_bonds_accepted": 0, "angle_from_the_leaving_atom": 91}, {"atoms": "Ge2–O4", "group": "OH", "length_ang": 1.807, "bond_order": 0.71, "charge": -0.89, "hydrogen_bonds_accepted": 0, "angle_from_the_leaving_atom": 91}, {"atoms": "Ge2–O8", "group": "OH₂", "length_ang": 2.041, "bond_order": 0.38, "charge": -0.71, "hydrogen_bonds_accepted": 0, "angle_from_the_leaving_atom": 169}], "other_changing_bonds": [{"atoms": "O1–H10", "length_ang": 1.183, "bond_order": 0.45}, {"atoms": "O6–H10", "length_ang": 1.246, "bond_order": 0.4}]}, {"point": "intermediate 2", "what": "an adduct", "molecules": "GeH₅O₄Cl + OH⁻ + 2 H₂O", "free_energy_at_25_C_kJ_per_mol": {"ωB97M-V": 11.4, "PBE0-D3(BJ)": 12.7, "r²SCAN-D4": -1.1, "LC-ωPBE-D3(BJ)": 19.8, "CCSD(T)": 23.6, "ωB97M-V in C-PCM": -4.5}, "energy_without_thermal_terms_by_ωB97M-V_kJ_per_mol": -68.4, "centre": "Ge2", "centre's_charge": 1.6, "centre's_neighbours": [{"atoms": "Ge2–Cl5", "group": "Cl, which leaves", "length_ang": 2.366, "bond_order": 0.59, "charge": -0.53, "hydrogen_bonds_accepted": 0}, {"atoms": "Ge2–O1", "group": "OH", "length_ang": 1.77, "bond_order": 0.81, "charge": -0.92, "hydrogen_bonds_accepted": 0, "angle_from_the_leaving_atom": 92}, {"atoms": "Ge2–O3", "group": "OH", "length_ang": 1.802, "bond_order": 0.73, "charge": -0.88, "hydrogen_bonds_accepted": 0, "angle_from_the_leaving_atom": 92}, {"atoms": "Ge2–O4", "group": "OH", "length_ang": 1.802, "bond_order": 0.73, "charge": -0.88, "hydrogen_bonds_accepted": 0, "angle_from_the_leaving_atom": 92}, {"atoms": "Ge2–O8", "group": "OH₂", "length_ang": 2.007, "bond_order": 0.41, "charge": -0.71, "hydrogen_bonds_accepted": 0, "angle_from_the_leaving_atom": 172}]}, {"point": "saddle 3", "what": "Between the two ends of its descents, Ge2–Cl5 breaks, H14 moves from O7 to O6 and H16 moves from O8 to O7.", "unstable_mode_per_cm": "927i", "that_mode_mostly_changes": ["O6–H14", "O7–H14"], "free_energy_at_25_C_kJ_per_mol": {"ωB97M-V": 7.1, "PBE0-D3(BJ)": 6.1, "r²SCAN-D4": -10.0, "LC-ωPBE-D3(BJ)": 13.7, "CCSD(T)": 21.1, "ωB97M-V in C-PCM": -9.3}, "energy_without_thermal_terms_by_ωB97M-V_kJ_per_mol": -62.4, "note": "By ωB97M-V, with the thermal terms, it lies under a neighbouring minimum, and so is no barrier from that side.", "centre": "Ge2", "centre's_charge": 1.61, "centre's_neighbours": [{"atoms": "Ge2–Cl5", "group": "Cl, which leaves", "length_ang": 2.382, "bond_order": 0.57, "charge": -0.55, "hydrogen_bonds_accepted": 0}, {"atoms": "Ge2–O1", "group": "OH", "length_ang": 1.78, "bond_order": 0.78, "charge": -0.91, "hydrogen_bonds_accepted": 0, "angle_from_the_leaving_atom": 91}, {"atoms": "Ge2–O3", "group": "OH", "length_ang": 1.802, "bond_order": 0.73, "charge": -0.88, "hydrogen_bonds_accepted": 0, "angle_from_the_leaving_atom": 91}, {"atoms": "Ge2–O4", "group": "OH", "length_ang": 1.802, "bond_order": 0.73, "charge": -0.88, "hydrogen_bonds_accepted": 0, "angle_from_the_leaving_atom": 91}, {"atoms": "Ge2–O8", "group": "OH₂", "length_ang": 1.969, "bond_order": 0.44, "charge": -0.73, "hydrogen_bonds_accepted": 0, "angle_from_the_leaving_atom": 173}], "other_changing_bonds": [{"atoms": "O6–H14", "length_ang": 1.241, "bond_order": 0.41}, {"atoms": "O7–H14", "length_ang": 1.187, "bond_order": 0.46}, {"atoms": "O7–H16", "length_ang": 1.435, "bond_order": 0.26}, {"atoms": "O8–H16", "length_ang": 1.068, "bond_order": 0.59}]}, {"point": "the products' complex", "molecules": "GeH₄O₄ + Cl⁻ + 3 H₂O", "free_energy_at_25_C_kJ_per_mol": {"ωB97M-V": -80.4, "PBE0-D3(BJ)": -78.2, "r²SCAN-D4": -80.8, "LC-ωPBE-D3(BJ)": -72.7, "CCSD(T)": -83.4, "ωB97M-V in C-PCM": -96.5}, "energy_without_thermal_terms_by_ωB97M-V_kJ_per_mol": -156.4, "centre": "Ge2", "centre's_charge": 1.77, "centre's_neighbours": [{"atoms": "Ge2–Cl5", "group": "Cl, which leaves", "length_ang": 4.094, "bond_order": 0, "charge": -0.76, "hydrogen_bonds_accepted": 3}, {"atoms": "Ge2–O1", "group": "OH", "length_ang": 1.773, "bond_order": 0.78, "charge": -0.91, "hydrogen_bonds_accepted": 0}, {"atoms": "Ge2–O3", "group": "OH", "length_ang": 1.775, "bond_order": 0.78, "charge": -0.9, "hydrogen_bonds_accepted": 0}, {"atoms": "Ge2–O4", "group": "OH", "length_ang": 1.775, "bond_order": 0.78, "charge": -0.88, "hydrogen_bonds_accepted": 0}, {"atoms": "Ge2–O6", "group": "OH", "length_ang": 1.777, "bond_order": 0.77, "charge": -0.9, "hydrogen_bonds_accepted": 0}]}], "barrier": {"at_25_C_kJ_per_mol": {"ωB97M-V": 34.7, "PBE0-D3(BJ)": 39.3, "r²SCAN-D4": 30.2, "LC-ωPBE-D3(BJ)": 37.3, "CCSD(T)": 51.6, "ωB97M-V in C-PCM": 31.3}, "range_over_the_methods_kJ_per_mol": 21.4, "that_range_as_percent_of_ωB97M-V's_barrier": 62, "by_ωB97M-V_it_runs": "from the reactants' complex to intermediate 2", "its_parts_by_ωB97M-V_kJ_per_mol": {"energy_in_a_vacuum": 7.4, "the_continuum": 18.5, "zero_point_energy": -0.4, "thermal_enthalpy": -4.0, "minus_T_times_entropy": 13.1}, "the_same_rise_by_the_structures'_B3LYP-D4_kJ_per_mol": 49.3}, "rates": [{"celsius": 25, "barrier_by_ωB97M-V_kJ_per_mol": 34.7, "log10_of_the_rate_per_second_with_1_mol_per_L_of_etchant": {"ωB97M-V": 6.7, "PBE0-D3(BJ)": 5.9, "r²SCAN-D4": 7.5, "LC-ωPBE-D3(BJ)": 6.3, "CCSD(T)": 3.8, "ωB97M-V in C-PCM": 7.3}, "log10_of_the_dilute_rate_constant_from_the_separate_reactants_by_ωB97M-V_L_per_mol_s": "so high that the reactants' meeting would limit it"}, {"celsius": 80, "barrier_by_ωB97M-V_kJ_per_mol": 36.6, "log10_of_the_rate_per_second_with_1_mol_per_L_of_etchant": {"ωB97M-V": 7.5, "PBE0-D3(BJ)": 6.8, "r²SCAN-D4": 8.2, "LC-ωPBE-D3(BJ)": 7.1, "CCSD(T)": 5.0, "ωB97M-V in C-PCM": 7.9}}], "another_path": {"mechanism": "associative: the centre takes a new group, and the bond breaks afterwards", "points": ["the reactants' complex", {"point": "saddle 4", "what": "Between the two ends of its descents, Ge2–O7 forms, H10 moves from O6 to O1 and H15 moves from O7 to O6.", "unstable_mode_per_cm": "891i", "that_mode_mostly_changes": ["O1–H10", "O6–H10"], "free_energy_at_25_C_kJ_per_mol": {"ωB97M-V": 12.4, "PBE0-D3(BJ)": 13.3, "r²SCAN-D4": 0.8, "LC-ωPBE-D3(BJ)": 21.1, "CCSD(T)": 21.7, "ωB97M-V in C-PCM": -2.1}, "energy_without_thermal_terms_by_ωB97M-V_kJ_per_mol": -56.3, "centre": "Ge2", "centre's_charge": 1.57, "centre's_neighbours": [{"atoms": "Ge2–Cl5", "group": "Cl, which leaves", "length_ang": 2.324, "bond_order": 0.63, "charge": -0.51, "hydrogen_bonds_accepted": 0}, {"atoms": "Ge2–O1", "group": "O", "length_ang": 1.744, "bond_order": 0.92, "charge": -1.0, "hydrogen_bonds_accepted": 1, "angle_from_the_leaving_atom": 97}, {"atoms": "Ge2–O3", "group": "OH", "length_ang": 1.808, "bond_order": 0.71, "charge": -0.89, "hydrogen_bonds_accepted": 0, "angle_from_the_leaving_atom": 93}, {"atoms": "Ge2–O4", "group": "OH", "length_ang": 1.806, "bond_order": 0.71, "charge": -0.89, "hydrogen_bonds_accepted": 0, "angle_from_the_leaving_atom": 92}, {"atoms": "Ge2–O7", "group": "OH₂", "length_ang": 2.152, "bond_order": 0.31, "charge": -0.73, "hydrogen_bonds_accepted": 0, "angle_from_the_leaving_atom": 173}], "other_changing_bonds": [{"atoms": "O1–H10", "length_ang": 1.216, "bond_order": 0.42}, {"atoms": "O6–H10", "length_ang": 1.209, "bond_order": 0.43}, {"atoms": "O6–H15", "length_ang": 1.663, "bond_order": 0.14}]}, {"point": "intermediate 3", "what": "an adduct", "molecules": "GeH₄O₄Cl⁻ + 3 H₂O", "free_energy_at_25_C_kJ_per_mol": {"ωB97M-V": -49.9, "PBE0-D3(BJ)": -41.1, "r²SCAN-D4": -48.2, "LC-ωPBE-D3(BJ)": -37.2, "CCSD(T)": -43.9, "ωB97M-V in C-PCM": -67.9}, "energy_without_thermal_terms_by_ωB97M-V_kJ_per_mol": -128.1, "centre": "Ge2", "centre's_charge": 1.65, "centre's_neighbours": [{"atoms": "Ge2–Cl5", "group": "Cl, which leaves", "length_ang": 2.594, "bond_order": 0.39, "charge": -0.66, "hydrogen_bonds_accepted": 0}, {"atoms": "Ge2–O1", "group": "OH", "length_ang": 1.787, "bond_order": 0.76, "charge": -0.9, "hydrogen_bonds_accepted": 0, "angle_from_the_leaving_atom": 86}, {"atoms": "Ge2–O3", "group": "OH", "length_ang": 1.806, "bond_order": 0.71, "charge": -0.85, "hydrogen_bonds_accepted": 1, "angle_from_the_leaving_atom": 84}, {"atoms": "Ge2–O4", "group": "OH", "length_ang": 1.801, "bond_order": 0.74, "charge": -0.88, "hydrogen_bonds_accepted": 0, "angle_from_the_leaving_atom": 84}, {"atoms": "Ge2–O8", "group": "OH", "length_ang": 1.845, "bond_order": 0.63, "charge": -0.86, "hydrogen_bonds_accepted": 1, "angle_from_the_leaving_atom": 173}]}, {"point": "saddle 5", "what": "Between the two ends of its descents, Ge2–Cl5 breaks.", "unstable_mode_per_cm": "96i", "that_mode_mostly_changes": ["Ge2–Cl5"], "free_energy_at_25_C_kJ_per_mol": {"ωB97M-V": -50.9, "PBE0-D3(BJ)": -40.8, "r²SCAN-D4": -46.7, "LC-ωPBE-D3(BJ)": -38.4, "CCSD(T)": -45.5, "ωB97M-V in C-PCM": -68.6}, "energy_without_thermal_terms_by_ωB97M-V_kJ_per_mol": -130.0, "note": "By ωB97M-V, with the thermal terms, it lies under a neighbouring minimum, and so is no barrier from that side.", "centre": "Ge2", "centre's_charge": 1.7, "centre's_neighbours": [{"atoms": "Ge2–Cl5", "group": "Cl, which leaves", "length_ang": 2.831, "bond_order": 0.24, "charge": -0.75, "hydrogen_bonds_accepted": 0}, {"atoms": "Ge2–O1", "group": "OH", "length_ang": 1.793, "bond_order": 0.73, "charge": -0.85, "hydrogen_bonds_accepted": 1, "angle_from_the_leaving_atom": 78}, {"atoms": "Ge2–O3", "group": "OH", "length_ang": 1.783, "bond_order": 0.77, "charge": -0.87, "hydrogen_bonds_accepted": 0, "angle_from_the_leaving_atom": 79}, {"atoms": "Ge2–O4", "group": "OH", "length_ang": 1.794, "bond_order": 0.72, "charge": -0.84, "hydrogen_bonds_accepted": 1, "angle_from_the_leaving_atom": 83}, {"atoms": "Ge2–O6", "group": "OH", "length_ang": 1.807, "bond_order": 0.7, "charge": -0.86, "hydrogen_bonds_accepted": 1, "angle_from_the_leaving_atom": 179}], "other_imaginary_modes_counted_as_real_per_cm": ["22i"]}, "the products' complex"], "barrier_at_25_C_kJ_per_mol": {"ωB97M-V": 35.7, "PBE0-D3(BJ)": 40.0, "r²SCAN-D4": 31.4, "LC-ωPBE-D3(BJ)": 38.6, "CCSD(T)": 49.7, "ωB97M-V in C-PCM": 32.7}}, "net_reaction": {"about": "That bond's reaction with the neutral reagent, between separate molecules in the continuum with no explicit water, each at 1 mol/L but for water, which is pure. Against eight measured equilibria, ωB97M-V's net reactions are 28 kJ/mol (109%) too favourable for the four in which HF replaces a borate's OH, and 6 (47%) off on average for the rest.", "smiles": "O + [OH][Ge]([OH])([OH])[Cl] >> Cl + [OH][Ge]([OH])([OH])[OH]", "free_energy_at_25_C_kJ_per_mol": {"ωB97M-V": 26.3, "PBE0-D3(BJ)": 31.4, "r²SCAN-D4": 27.3, "LC-ωPBE-D3(BJ)": 24.9, "CCSD(T)": 25.0, "ωB97M-V in C-PCM": 21.9}, "energy_without_thermal_terms_by_ωB97M-V_kJ_per_mol": 39.6}, "other_saddles_or_held_points": {"about": "These are the structures' own B3LYP-D4 energies, with no thermal terms, above the reactants' complex. None is on the paths above.", "list": [{"between": ["the products' complex", "intermediate 1"], "is_a_saddle": true, "energy_kJ_per_mol": 44.9, "changing_bonds_ang": ["Ge–Cl 2.92", "O–H 1.41", "O–H 1.08"]}, {"between": ["intermediate 3", "intermediate 2"], "is_a_saddle": true, "energy_kJ_per_mol": 50.5, "changing_bonds_ang": ["O–H 1.23", "O–H 1.20", "O–H 1.46", "O–H 1.06"]}, {"between": ["intermediate 3", "intermediate 1"], "is_a_saddle": true, "energy_kJ_per_mol": 54.1, "changing_bonds_ang": ["O–H 1.19", "O–H 1.08", "O–H 1.24", "O–H 1.41"]}]}, "starts_in_the_search": 9803, "series": ["Ge(OH)₃ bound to a bridge or a halogen, in which what changes is the group that leaves", "Ge(OH)₃–Cl with each etchant"], "structures_ang": {"the separate cluster": ["O 0.590 1.147 -1.328", "Ge 0.147 0.067 -0.007", "O 0.781 -1.487 -0.559", "O -1.613 0.130 0.190", "Cl 1.104 0.650 1.852", "H 0.267 2.055 -1.202", "H 0.659 -2.202 0.088", "H -1.935 -0.360 0.966"], "the reactants' complex": ["O -0.006 0.438 -0.507", "Ge -0.100 -0.825 0.653", "O -1.727 -1.402 1.087", "O 0.727 -2.349 0.248", "Cl 0.821 -0.132 2.561", "O -1.891 2.250 -0.329", "O -3.386 0.751 1.378", "O 3.179 -1.776 -0.813", "O 2.342 0.672 -1.656", "H -1.156 1.564 -0.433", "H -2.352 -0.644 1.235", "H 1.638 -2.180 -0.110", "H 3.857 -1.639 -0.134", "H -3.321 1.153 2.257", "H -2.896 1.370 0.773", "H 2.960 -0.866 -1.148", "H -2.305 2.318 -1.202", "H 2.195 0.689 -2.614", "H 1.421 0.608 -1.245"], "saddle 1": ["O -0.173 -2.025 -0.721", "Ge -1.308 -0.636 -0.569", "O -2.547 -0.919 0.709", "O -0.727 0.959 -0.801", "Cl -2.600 -1.069 -2.394", "O -0.470 2.238 1.496", "O 1.842 1.194 -1.282", "O 0.033 -0.555 1.607", "O 2.654 -0.482 0.698", "H -0.369 -2.534 -1.524", "H -3.421 -1.054 0.309", "H -0.624 1.825 0.592", "H -1.345 2.525 1.796", "H 0.847 1.090 -1.144", "H 2.011 0.881 -2.183", "H 0.980 -0.581 1.330", "H -0.118 0.383 1.846", "H 2.898 -1.337 0.313", "H 2.439 0.097 -0.079"], "intermediate 1": ["O -0.120 -2.068 -0.700", "Ge -1.184 -0.639 -0.392", "O -2.555 -0.911 0.757", "O -0.720 0.969 -0.816", "Cl -2.546 -1.156 -2.281", "O -0.415 2.181 1.510", "O 1.846 1.223 -1.271", "O -0.052 -0.549 1.415", "O 2.530 -0.474 0.723", "H -0.396 -2.501 -1.524", "H -3.376 -1.030 0.254", "H -0.585 1.843 0.575", "H -1.272 2.506 1.825", "H 0.846 1.120 -1.145", "H 2.025 0.909 -2.170", "H 0.925 -0.598 1.198", "H -0.177 0.372 1.751", "H 2.843 -1.315 0.355", "H 2.381 0.117 -0.064"], "saddle 2": ["O 0.758 -0.776 -1.147", "Ge 0.423 0.932 -1.231", "O -1.147 1.528 -1.900", "O 1.530 2.127 -0.450", "Cl 1.498 1.261 -3.348", "O 0.075 -2.044 0.808", "O 0.878 -0.159 2.447", "O -0.564 1.031 0.553", "O -2.314 -0.963 0.774", "H 0.427 -1.393 -0.194", "H -1.062 1.654 -2.859", "H 2.212 2.399 -1.084", "H 0.354 -2.965 0.715", "H 0.686 -0.995 1.923", "H 1.834 -0.016 2.366", "H 0.026 0.728 1.305", "H -1.333 0.386 0.580", "H -1.494 -1.545 0.782", "H -2.788 -1.191 -0.040"], "intermediate 2": ["O 0.680 -0.758 -1.217", "Ge 0.401 0.989 -1.202", "O -1.192 1.641 -1.735", "O 1.634 2.084 -0.476", "Cl 1.325 1.256 -3.364", "O -0.090 -2.098 0.850", "O 1.048 -0.343 2.330", "O -0.419 1.024 0.629", "O -2.297 -0.801 0.832", "H 0.369 -1.282 -0.388", "H -1.181 1.797 -2.693", "H 2.287 2.339 -1.148", "H 0.055 -3.054 0.813", "H 0.694 -1.156 1.819", "H 1.994 -0.299 2.128", "H 0.205 0.632 1.320", "H -1.237 0.432 0.678", "H -2.766 -0.946 -0.004", "H -1.512 -1.457 0.828"], "saddle 3": ["O 0.579 -0.759 -1.381", "Ge 0.348 1.003 -1.277", "O -1.229 1.713 -1.782", "O 1.653 2.033 -0.583", "Cl 1.225 1.288 -3.472", "O 0.035 -2.090 0.870", "O 1.011 -0.292 2.154", "O -0.398 0.990 0.546", "O -2.306 -0.891 0.706", "H 0.370 -1.262 -0.537", "H -1.222 1.888 -2.736", "H 2.282 2.281 -1.279", "H 0.362 -2.987 1.020", "H 0.610 -1.253 1.584", "H 1.952 -0.205 1.941", "H 0.258 0.536 1.257", "H -1.221 0.425 0.597", "H -1.524 -1.506 0.826", "H -2.785 -0.913 1.548"], "the products' complex": ["O -1.513 1.042 1.386", "Ge -0.117 1.921 0.738", "O 1.395 1.538 1.586", "O -0.335 3.646 1.094", "Cl 2.088 -1.489 1.257", "O 0.032 1.736 -1.023", "O -1.348 -1.932 -1.599", "O -1.098 -1.610 1.147", "O 1.121 -0.713 -1.599", "H -1.394 0.053 1.301", "H 1.637 0.581 1.508", "H -1.141 4.014 0.697", "H 0.435 0.866 -1.273", "H -1.297 -2.853 -1.895", "H -0.443 -1.565 -1.741", "H -1.254 -1.797 0.191", "H -0.120 -1.656 1.243", "H 1.535 -1.001 -0.747", "H 1.817 -0.782 -2.270"], "saddle 4": ["O 0.438 0.259 1.981", "Ge 0.922 -1.245 1.244", "O -0.286 -2.375 0.513", "O 2.653 -1.551 0.827", "Cl 1.107 -2.492 3.196", "O 0.318 2.026 0.331", "O 0.824 -0.325 -0.698", "O -1.564 -0.479 -1.939", "O -1.934 2.090 -1.080", "H 0.383 1.195 1.206", "H -0.478 -3.092 1.138", "H 2.830 -1.175 -0.050", "H 0.975 2.720 0.483", "H -0.035 -0.519 -1.169", "H 0.765 0.659 -0.504", "H -2.180 -1.049 -1.454", "H -1.795 0.446 -1.664", "H -1.084 2.175 -0.559", "H -1.859 2.734 -1.800"], "intermediate 3": ["O 1.835 0.032 0.014", "Ge 0.699 1.059 -0.907", "O -0.440 0.263 -2.060", "O 1.069 2.817 -1.018", "Cl 2.384 0.850 -2.869", "O 0.937 -0.985 2.441", "O -1.600 -2.110 -1.059", "O -0.656 1.278 0.325", "O -1.642 -0.918 1.503", "H 1.453 -0.265 0.877", "H 0.043 0.066 -2.880", "H 1.770 2.948 -1.678", "H 1.275 -1.890 2.514", "H -1.196 -1.315 -1.469", "H -1.716 -1.837 -0.125", "H -0.387 1.872 1.042", "H -1.372 -0.058 1.077", "H -2.432 -0.723 2.028", "H -0.024 -1.083 2.246"], "saddle 5": ["O -0.992 1.029 -0.875", "Ge -0.041 -0.419 -1.337", "O 0.164 -0.769 -3.073", "O 1.319 -0.860 -0.253", "Cl 1.711 1.676 -2.085", "O -1.187 -1.729 -0.854", "O -0.906 1.196 1.961", "O -1.552 -1.563 1.954", "O 1.879 0.935 1.786", "H -0.477 1.810 -1.155", "H 0.756 -0.087 -3.441", "H 1.100 -1.681 0.222", "H -2.026 -1.689 -1.340", "H -1.060 1.224 0.993", "H 0.076 1.180 2.022", "H -1.337 -0.610 2.062", "H -1.473 -1.700 0.986", "H 1.759 0.328 1.019", "H 2.288 1.729 1.410"]}, "run_times": ["search by a learned potential (OrbMol-v2) plus a model of solvation, 2 runs (11 to 19 atoms): 298 to 1,513 s each on 16 vCPUs (AMD EPYC, Intel Xeon).", "convergence of saddles, with the descents to their ends, by B3LYP-D4 in C-PCM water, in PySCF, 8 runs (19 atoms): 224 to 562 s each on 8 vCPUs (AMD EPYC, Intel Xeon).", "relaxation of the lowest candidates by B3LYP-D4 in C-PCM water, in PySCF, 6 runs (19 atoms): 33 to 274 s each on 8 vCPUs (AMD EPYC).", "vibrations by B3LYP-D4 in C-PCM water, in PySCF, 10 runs (19 atoms): 252 to 429 s each on 16 vCPUs (AMD EPYC, Intel Xeon).", "def2-TZVPD single points in PySCF, in four functionals in SMD water, and in ωB97M-V also in C-PCM and a vacuum, 18 runs (2 to 19 atoms): 9 to 565 s each on 4 vCPUs (AMD EPYC, Intel Xeon).", "search by a learned potential (OrbMol-v2) plus a model of solvation, 4 runs (2 to 9 atoms): 9 to 198 s each on 4 vCPUs (AMD EPYC, Intel Xeon).", "relaxation of the lowest candidates by B3LYP-D4 in C-PCM water, in PySCF, 5 runs (2 to 11 atoms): 16 to 108 s each on 4 vCPUs (AMD EPYC, Intel Xeon).", "vibrations by B3LYP-D4 in C-PCM water, in PySCF, 5 runs (2 to 11 atoms): 7 to 126 s each on 4 vCPUs (AMD EPYC)."]}